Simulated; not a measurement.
{"formula": "V4W4Mo5", "space_group": "C2/m", "property": "plasma frequency and Fermi velocity", "method": {"name": "r²SCAN", "program": "The DFT code and BoltzTraP2 26.3.1", "known_error": "In our tests on 28 metals, its plasma frequencies missed the measured ones by 13% in the median and were mostly too high, most of all in the magnets Fe and FeSn, at 1.7 and 2.6 times the measured."}, "notes": ["BoltzTraP2 interpolated the bands from 6351 irreducible k-points. The sums over the Fermi surface are at 300 K, without spin–orbit coupling. The plasma frequency is Drude's, unscreened. All electrons are taken to have one mean free path λ, which isn't calculated. Correlations that make electrons heavier are left out."], "structure": {"cell": {"a": 12.795, "b": 4.401, "c": 8.062, "beta": 120.97}, "sites": [["V", "4i", 0.0754, 0, 0.6878], ["V", "4i", 0.3871, 0, 0.4634], ["W", "4i", 0.1534, 0, 0.3875], ["W", "4i", 0.2324, 0, 0.0797], ["Mo", "2a", 0, 0, 0], ["Mo", "4i", 0.3057, 0, 0.7667], ["Mo", "4i", 0.462, 0, 0.1597]], "relaxed_in": "r²SCAN", "starting_structure": "a calculated one from the Alexandria database"}, "values": {"plasma_frequency_eV": 6.1, "rms_fermi_velocity_1e5_m_per_s": 6.76, "resistivity_times_mean_free_path_1e-16_ohm_m2": 9.49, "lowest_plasma_frequency_eV": 5.94, "highest_plasma_frequency_eV": 6.37, "resistivity_times_mean_free_path_along_best_axis_1e-16_ohm_m2": 8.59, "resistivity_times_mean_free_path_along_worst_axis_1e-16_ohm_m2": 10.1}, "ground_state": {"method": "r²SCAN", "program": "dft", "energy_above_hull_meV_per_atom": 34, "magnetic_order": "none"}, "notes_on_the_results": {"notes": ["The plasma frequency is 6.37 eV at 21° from the normal to the ab plane, 5.98 along b and 5.94 along [10−1], with a root mean square of 6.10. On their own k-mesh, these sums have 0.47 states per eV and atom at the Fermi level.", "The resistivity times λ is 8.59 × 10⁻¹⁶ Ω m² at 18° from the normal to the ab plane, 9.91 at 18° from a and 10.1 along b, with a harmonic mean of 9.49."]}, "run_times": {"this_property": ["r²SCAN single point with band energies, 16 runs (13 atoms, 225 k-points): from 16 s (bands at 119 k-points) to 41 s (bands at 1,058 k-points) on 16 vCPUs (AMD EPYC), summing to 8.0 min.", "BoltzTraP2, band interpolation and Boltzmann transport, 4 runs (13 atoms, 9 bands): from 6 s (119 irreducible k-points) to 28 s (2,186 irreducible k-points) on 4 vCPUs (AMD EPYC), summing to 51 s.", "BoltzTraP2, band interpolation and Boltzmann transport (13 atoms, 9 bands, 6,351 irreducible k-points): 92 s on 32 vCPUs (AMD EPYC).", "Together these used 3.0 vCPU-hours."]}}